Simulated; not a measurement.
{"formula": "La2WO6", "space_group": "P2_12_12_1", "property": "point defect", "of": {"defect": "Co on W's site", "site": ["W", "4a", 0.051, 0.7287, 0.819]}, "method": {"name": "HSE06 supercell at one k-point, with the atoms held where r²SCAN left them after a search in PBEsol, and corrected for its size", "program": "VASP 6.6.1, with our DFT code for the band gap and the permittivities, and pydefect 0.10.1 for the correction", "known_error": "Twelve levels of V to Ni in five semiconductors, none an oxide or halide, lay 0.2 eV too near the valence band on average and up to 0.75."}, "notes": ["The remaining notes are on the crystal's structure and ground state.", "In a wide-gap oxide of Ti, V, Nb, Ta, Mo or W, the gap in r²SCAN is typically 0 to 15% below the measured edge of absorption, by our tests."], "caution": "Some of these results are doubtful; see the notes after them.", "values": {"stable_charges": null, "transition_levels": null}, "structure": {"cell": {"a": 7.517, "b": 10.39, "c": 12.809}, "sites": [["La", "4a", 0.02, 0.2229, 0.4131], ["La", "4a", 0.0676, 0.0844, 0.9154], ["La", "4a", 0.2367, 0.0476, 0.1739], ["La", "4a", 0.2387, 0.5544, 0.3657], ["W", "4a", 0.0353, 0.3778, 0.1308], ["W", "4a", 0.051, 0.7287, 0.819], ["O", "4a", 0.0011, 0.2928, 0.8162], ["O", "4a", 0.0227, 0.5576, 0.7701], ["O", "4a", 0.0256, 0.2033, 0.081], ["O", "4a", 0.0286, 0.9433, 0.0704], ["O", "4a", 0.0496, 0.5451, 0.2069], ["O", "4a", 0.0986, 0.9474, 0.4814], ["O", "4a", 0.1514, 0.2485, 0.6107], ["O", "4a", 0.1746, 0.6571, 0.9351], ["O", "4a", 0.1747, 0.3042, 0.2485], ["O", "4a", 0.1768, 0.8821, 0.8505], ["O", "4a", 0.1788, 0.8518, 0.2943], ["O", "4a", 0.2509, 0.5897, 0.5556]], "relaxed_in": "r²SCAN", "starting_structure": "a calculated one from the Materials Project"}, "ground_state": {"method": "r²SCAN", "program": "our DFT code", "energy_above_hull_meV_per_atom": 7, "magnetic_order": "none"}, "notes_on_the_results": {"notes": ["Charges from +3 to −4 were calculated, in a supercell of 144 atoms whose images lie 12.8 Å apart. There, at one mean-value k-point, away from Γ, VASP relaxed 42 defect structures with PBEsol, and then, with r²SCAN, the best at each charge that the defect held. A relaxation stops, often at its first step in the second functional, once it is predicted to gain under 4 meV more in the first or 8 meV in the second, and that gain is counted. One that runs out of steps may have up to 50 meV left. The size correction (after Kumagai and Oba) uses a static permittivity of 28 to 48 by axis. Of two sites it is on the one that is lowest at a charge of −3, by 1.26 eV in PBEsol. Its other charges were started only there, and on another site its levels may differ.", "VASP then ran HSE06 on eight of the defect's structures and on the perfect cell, with the atoms held. Those are the states that were stable in r²SCAN or might become so, with any other spin that lay lowest in PBEsol but that neither of the two could hold, and the hybrid hasn't tested any other charge. The valence-band top is the perfect cell's highest level, moved by r²SCAN's step from its k-point to the true top, and the gap of 4.7 eV is HSE06's by our DFT code. These values leave out spin–orbit coupling, which narrows the ground state's gap by 0.09 eV.", "Its levels in HSE06 aren't settled, since not every run finished soundly.", "Counting from the valence-band top, the study from r²SCAN's energies, in the same gap, has (+3/+2) at 0.46 eV; (+2/0) at 0.97 eV; (0/−1) at 1.26 eV; (−1/−2) at 1.98 eV; (−2/−3) at 2.61 eV; (−3/−4) at 3.45 eV. Not all of that study's levels are settled.", "These further numbers aren't settled. By HSE06's own states, at +2, +1, 0, −1, −2, −3 and −4, (+2/+1) lies 0.92 eV above the valence-band top, (+1/−1) lies 1.18 eV above the valence-band top, (−1/−2) lies 1.48 eV above the valence-band top, (−2/−3) lies 2.20 eV above the valence-band top and (−3/−4) lies 1.93 eV below the conduction-band bottom.", "The remaining notes are on the crystal's structure and ground state.", "The crystal lies 7 meV per atom above another structure of this formula, one from the Materials Project in space group P2_12_12_1 too but with its atoms arranged differently."]}, "run_times": {"this_property": ["Our DFT code, r²SCAN single point (72 atoms, 12 k-points): 78 s on 4 vCPUs (Intel Xeon Platinum 8259CL).", "Our DFT code, HSE06 single point with band energies (72 atoms, 4 k-points, bands at 5 k-points): 13 min on 32 vCPUs (AMD EPYC).", "Our DFT code, r²SCAN single point with band energies (72 atoms, 24 k-points, bands at 4 k-points): 2.6 min on 4 vCPUs (Intel Xeon 6975P-C).", "Our DFT code, r²SCAN DFPT Γ-point phonons, permittivity and Born charges with their ground state (72 atoms, 12 k-points, further k-points of its own for the field's response): 10 min on 16 vCPUs (AMD EPYC).", "pydefect, finite-size charge corrections, 58 runs: 1 to 4 s each on 4 vCPUs, summing to 2.5 min.", "Its runs, timed or not, include those on the perfect crystal, and the semilocal search for the defect's structures."]}}